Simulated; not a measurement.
{"formula": "K2TlMnCl8", "space_group": "P-1", "property": "band gap", "method": {"name": "HSE06, without phonons or spin–orbit coupling, but for the values that name the coupling", "program": "dft", "known_error": "In our tests on 44 magnetic insulators of 3d metals, HSE06 missed the measured gap, mostly an edge of absorption, by 0.7 eV on average, and was usually too wide."}, "notes": ["The least direct gap is taken within one spin.", "That is with the moments along c, and is only an estimate, since a magnet's band edges may be other states in the two methods.", "Coordinates of k are in the reciprocal axes of the conventional cell.", "The remaining notes are on the crystal's structure and ground state.", "r²SCAN+U+rVV10 can choose the wrong magnetic order, or give one to a crystal that really has none."], "caution": "The crystal's structure or ground state is in some doubt; see the notes after the results.", "structure": {"cell": {"a": 6.665, "b": 7.2, "c": 7.806, "alpha": 75.06, "beta": 72.34, "gamma": 71.24}, "sites": [["K", "2i", 0.4083, 0.3575, 0.3142], ["Tl", "1a", 0, 0, 0], ["Mn", "1b", 0, 0, 0.5], ["Cl", "2i", 0.152, 0.6666, 0.5632], ["Cl", "2i", 0.1839, 0.6427, 0.02], ["Cl", "2i", 0.2565, 0.0244, 0.2121], ["Cl", "2i", 0.2522, 0.0682, 0.6659]], "relaxed_in": "r²SCAN+U+rVV10 (U = 1.7 eV on Mn)", "starting_structure": "a calculated one from the Alexandria database"}, "values": {"band_gap_eV": 2.06, "gap_type": "indirect", "valence_top_at": "zone-boundary point k = (0, 0, 0.5)", "conduction_bottom_at": "zone-boundary point k = (0, 0.5, 0)", "least_direct_gap_eV": 2.09, "least_direct_gap_at": "Γ", "band_gap_with_spin_orbit_eV": 2.06, "sizes_of_the_largest_moments_within_atomic_spheres_μB": {"Mn": 3.73}}, "ground_state": {"method": "r²SCAN+U+rVV10", "program": "dft", "energy_above_hull_meV_per_atom": 31, "band_gap_eV": 0.97, "band_gap_with_spin_orbit_eV": 0.97, "magnetic_order": "ferromagnetic", "kind_of_order_is_decided_in_this_method": false}, "notes_on_the_results": {"notes": ["Both edges belong to the majority spin.", "Spin–orbit coupling doesn't change the gap in r²SCAN+U+rVV10 on this structure, and so is taken not to change HSE06's.", "The remaining notes are on the crystal's structure and ground state.", "The magnetic order is undecided, since the lowest states are too close to rank with confidence.", "The gap depends on the order: in r²SCAN+U+rVV10 and on the same k-points, another state, with opposed spins and no net moment, has a gap that is 0.09 eV wider."]}, "run_times": {"this_property": ["HSE06 single point with band energies (12 atoms, 36 k-points, bands at 7 k-points, spin-polarised): 68 s on 16 vCPUs (Intel Xeon)."]}}